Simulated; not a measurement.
{"formula": "HfZrTiNi3PdAs4", "space_group": "Pm", "property": "electric field gradients and quadrupole couplings", "method": {"name": "r²SCAN", "program": "our DFT code", "known_error": "In our tests on 74 crystals, 83 quadrupole couplings of various elements lay typically 10% from the measured ones, and within 25% four times in five, though small ones can be far off."}, "notes": ["The gradients are for atoms at rest. Vzz is the tensor's principal value of largest size. A coupling is the size of eQVzz/h, for the isotope's tabulated quadrupole moment Q (Stone, IAEA, INDC(NDS)-0833, 2021). A site's number counts its element's sites in the structure's order.", "Spin–orbit coupling is left out, which can move the gradients at and beside Hf. In our tests it moved some heavy elements' by next to nothing, and Bi's in Bi₂Se₃ by over half."], "caution": "Some of these results are doubtful; see the notes after them.", "values": {"sites": {"Hf": {"Vzz_1e21_V_per_m2": -8.76, "asymmetry": 0.26, "isotope": "177Hf", "quadrupole_coupling_size_MHz": 714, "highest_NQR_line_MHz": 152}, "Zr": {"Vzz_1e21_V_per_m2": 5.64, "asymmetry": 0.79, "isotope": "91Zr", "quadrupole_coupling_size_MHz": 24.0, "highest_NQR_line_MHz": 6.58}, "Ti": {"Vzz_1e21_V_per_m2": -1.82, "asymmetry": 0.71, "isotope": "49Ti", "quadrupole_coupling_size_MHz": 10.9, "highest_NQR_line_MHz": 2.2}, "Ni1": {"Vzz_1e21_V_per_m2": -1.58, "asymmetry": 0.46, "isotope": "61Ni", "quadrupole_coupling_size_MHz": 6.2, "highest_NQR_line_MHz": 3.21}, "Ni2": {"Vzz_1e21_V_per_m2": 3.03, "asymmetry": 0.07, "isotope": "61Ni", "quadrupole_coupling_size_MHz": 11.9, "highest_NQR_line_MHz": 5.94}, "Ni3": {"Vzz_1e21_V_per_m2": 1.79, "asymmetry": 0.77, "isotope": "61Ni", "quadrupole_coupling_size_MHz": 7.03, "highest_NQR_line_MHz": 3.84}, "Pd": {"Vzz_1e21_V_per_m2": null}, "As1": {"Vzz_1e21_V_per_m2": 12.7, "asymmetry": 0.81, "Vzz_axis": "at 54° to its shortest bond (to Ni)", "isotope": "75As", "quadrupole_coupling_size_MHz": 95.9, "highest_NQR_line_MHz": 52.9}, "As2": {"Vzz_1e21_V_per_m2": -2.3, "asymmetry": 0.62, "Vzz_axis": "along b", "isotope": "75As", "quadrupole_coupling_size_MHz": 17.3, "highest_NQR_line_MHz": 9.17}, "As3": {"Vzz_1e21_V_per_m2": 5.73, "asymmetry": 0.43, "Vzz_axis": "at 12° to its shortest bond (to Ni)", "isotope": "75As", "quadrupole_coupling_size_MHz": 43.1, "highest_NQR_line_MHz": 22.2}, "As4": {"Vzz_1e21_V_per_m2": 9.3, "asymmetry": 0.17, "Vzz_axis": "towards a neighbouring Ni", "isotope": "75As", "quadrupole_coupling_size_MHz": 69.9, "highest_NQR_line_MHz": 35.1}}}, "structure": {"cell": {"a": 6.394, "b": 3.784, "c": 7.289, "beta": 89.84}, "sites": [["Hf", "1a", 0, 0, 0], ["Zr", "1b", 0.0689, 0.5, 0.6147], ["Ti", "1a", 0.5136, 0, 0.1204], ["Ni", "1a", 0.9085, 0, 0.3643], ["Ni", "1b", 0.1551, 0.5, 0.2479], ["Ni", "1b", 0.6944, 0.5, 0.8724], ["Pd", "1a", 0.3949, 0, 0.7347], ["As", "1a", 0.2966, 0, 0.4046], ["As", "1a", 0.777, 0, 0.6782], ["As", "1b", 0.3024, 0.5, 0.9484], ["As", "1b", 0.7748, 0.5, 0.205]], "relaxed_in": "r²SCAN", "starting_structure": "a calculated one from the Open Quantum Materials Database"}, "ground_state": {"method": "r²SCAN", "program": "our DFT code", "energy_above_hull_meV_per_atom": 21, "magnetic_order": "none"}, "notes_on_the_results": {"notes": ["In 10²¹ V/m², Vzz comes out as −3.6 (asymmetry 0.79) at Pd. That isn't given as a value, since it's what is left of large parts that cancel, on which our codes have disagreed.", "By Löwdin's projections, As1's p orbital along the axis of Vzz holds 1.20 electrons, and the two across it 1.32 each on average; As3's p orbital along the axis of Vzz holds 1.30 electrons, and the two across it 1.32 each on average; As4's p orbital along the axis of Vzz holds 1.24 electrons, and the two across it 1.33 each on average. These counts move charge from anions to cations, so they compare only between sites with like neighbours, and to about 0.03 electron. In our tests an imbalance of under 0.2 electron followed the gradient poorly.", "The gradient at Ni1, Ni2 and Ni3 is less sure than the known error says. In our repeats of gradients over 0.3 × 10²¹ V/m² that passed our other checks, our DFT code's and VASP's sizes differed by over a quarter at 17 of 48 sites of Ni and 12 of 44 of Ir, against 4% of all others.", "At Hf, Zr, Ti, Ni1, Ni2 and Ni3, a coarser mesh of k-points may change the gradient by up to a quarter, or by 0.04 × 10²¹ V/m² where it is small.", "Where the asymmetry is near 1, Vzz's sign and axis say little."]}, "run_times": {"this_property": ["Our DFT code, r²SCAN single point with electric field gradients, 2 runs (11 atoms): 29 s (500 k-points) and 57 s (1,008 k-points) on 16 vCPUs (AMD EPYC).", "Our DFT code, r²SCAN single point (11 atoms, 500 k-points): 42 s on 16 vCPUs (AMD EPYC).", "Together these used 34 vCPU-minutes."]}}